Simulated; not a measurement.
{"material": "amorphous Al₈₀Ca₂₀ oxynitride with 41% N", "nominal_atomic_percent": {"Al": 37.01, "Ca": 9.25, "N": 22.03, "O": 31.71}, "how_its_cells_were_made": "The learned potential PET-MAD-S 1.6 cooled 6 melts of about 98 atoms (starting temperature 3400 to 4100 K) at 75 to 89 K/ps, with its pressure corrected to DFT's, to 45% of their starting temperature, and then to 300 K in a few ps. VASP, in r²SCAN+rVV10 without spin, then relaxed each glass's atoms and volume at 0 K. Springs kept the hot anions from pairing. So fast a quench leaves more disorder than a real glass has, and the composition may really crystallise or unmix.", "cell": "Number 2 of 6. One cell's values scatter about the glass's.", "atoms_in_the_cell": {"Al": 38, "Ca": 9, "N": 22, "O": 33}, "structure": {"method": "A learned potential's quench, last relaxed in r²SCAN+rVV10 by our DFT code.", "cubic_cell_side_angstrom": 10.603, "positions_angstrom": {"Al": [[1.03, 9.03, 6.21], [6.07, 6.31, 4.39], [0.6, 6.63, 2.06], [6.89, 8.82, 5.91], [0.54, 10.27, 9.11], [5.84, 3.06, 3.66], [0.3, 3.99, 10.44], [8.15, 9.02, 8.8], [6.22, 9.71, 0.49], [3.43, 4.15, 4.7], [7.23, 8.36, 2.91], [3.52, 10.08, 10.16], [7.37, 6.93, 10.55], [3.46, 9.54, 5.34], [4.81, 2.49, 6.46], [1.08, 1.17, 4.59], [5.27, 10.15, 7.79], [8.77, 1.1, 10.21], [3.29, 6.42, 5.84], [5.66, 2.17, 0.54], [8.72, 2.3, 4.5], [4.05, 7.17, 0.08], [4.66, 8.95, 2.54], [3.34, 5.88, 2.77], [9.27, 9.23, 0.96], [2.04, 1.49, 6.93], [6.22, 0.09, 4.3], [10.34, 1.64, 2.05], [7.42, 4.0, 6.01], [7.49, 1.07, 7.42], [4.77, 2.28, 8.92], [9.55, 7.16, 4.74], [7.5, 0.72, 2.24], [9.36, 10.06, 4.1], [2.26, 1.66, 9.69], [9.24, 5.93, 7.84], [5.6, 4.88, 0.55], [3.07, 7.93, 7.98]], "Ca": [[2.97, 2.54, 1.94], [6.0, 5.88, 7.87], [8.61, 4.94, 2.71], [0.33, 7.16, 9.75], [1.71, 9.6, 2.06], [0.57, 4.34, 4.53], [7.97, 3.83, 9.64], [2.43, 4.7, 8.25], [9.98, 2.94, 7.25]], "N": [[2.57, 8.04, 6.11], [4.38, 8.89, 0.72], [5.67, 3.58, 9.86], [4.14, 1.31, 10.42], [1.97, 0.04, 5.78], [3.31, 2.5, 7.79], [10.5, 4.82, 8.81], [7.7, 9.44, 4.41], [5.72, 1.32, 7.67], [5.3, 9.85, 5.8], [9.42, 10.0, 9.84], [1.33, 1.25, 2.81], [3.75, 9.51, 8.44], [4.36, 2.58, 4.67], [7.09, 1.7, 3.74], [8.42, 7.18, 9.02], [6.05, 10.14, 2.48], [4.26, 5.82, 4.4], [7.14, 1.07, 0.49], [7.6, 8.41, 1.05], [9.28, 0.01, 2.24], [1.77, 10.57, 10.43]], "O": [[10.42, 8.79, 4.79], [9.9, 2.39, 0.34], [8.01, 6.91, 3.76], [0.91, 1.3, 8.33], [9.07, 3.98, 5.19], [5.65, 6.57, 10.05], [2.62, 7.09, 9.59], [2.24, 7.13, 2.26], [2.47, 4.36, 3.17], [5.41, 3.31, 1.92], [8.52, 1.81, 8.64], [9.79, 6.63, 6.35], [7.82, 9.83, 7.19], [5.73, 3.98, 6.64], [8.01, 4.7, 7.55], [0.11, 5.3, 1.01], [9.87, 0.93, 4.88], [10.57, 8.09, 1.26], [2.33, 4.9, 5.92], [6.5, 7.11, 5.98], [1.14, 2.53, 5.78], [6.72, 4.56, 4.24], [5.65, 7.56, 3.11], [4.18, 5.72, 1.22], [10.47, 6.22, 3.57], [0.64, 8.92, 7.95], [9.53, 2.88, 2.98], [1.89, 3.24, 10.41], [7.37, 5.32, 0.8], [3.41, 9.45, 3.59], [3.9, 6.36, 7.51], [6.46, 9.54, 9.27], [7.89, 2.19, 6.16]]}}, "density": {"method": "The volume that VASP's r²SCAN+rVV10 gave after the learned potential's quench.", "known_error": "It was 4% from the measured density (root mean square) in 45 oxide glasses and dense films.", "g_per_cm3": 3.1}, "thermal_conductivity": {"method": "Calculated by the harmonic theory of Allen and Feldman, in r²SCAN+rVV10 without spin, by our plane-wave PAW DFT code. That relaxed the cell's atoms again at its volume, to 0.003 eV/Å, and found its force constants by perturbation theory, at 500 eV and Γ. They were interpolated to 4×4×4 wavevectors, with the long-ranged forces of the Born charges. A mode's diffusivity sums its couplings to the others by the heat flux, and we gave that sum's delta function a Gaussian's standard deviation of 1.4 meV, which is four spacings of the lower half of the modes. The modes have Bose–Einstein statistics, and the structure is frozen at every temperature. Anharmonicity, the long free paths of sound waves, any electrons' heat and a film's interfaces are left out.", "known_error": "It usually reads low, and it failed its check on films. For about 55 bulk oxide glasses at room temperature, it gave a median 0.8 of the measured value, and 0.65 to 1.1 for eight in ten. About a quarter of those were measured as diffusivities, which we multiplied by our own heat capacities. For 19 oxide and nitride films the median was 0.8 too, but that range was 0.5 to 1.6, and it predicted the changes between one laboratory's films no better than assuming none. In–Zn and In–Ga–Zn oxides read 0.45 to 0.75, and no oxide of Hf or Zr could be checked. Other temperatures are nearly unchecked, and the cold values can be much lower still, as Si₃N₄'s was at 100 K.", "at_300_k_w_per_m_k": 1.32, "along_x_y_and_z_at_300_k_w_per_m_k": [1.18, 1.34, 1.44], "by_temperature_w_per_m_k": {"100 K": 0.535, "150 K": 0.831, "200 K": 1.05, "250 K": 1.21, "300 K": 1.32, "400 K": 1.47, "500 K": 1.55, "600 K": 1.6}}, "dielectric_response": {"method": "Perturbation theory in r²SCAN+rVV10 by our DFT code, on a shifted 2×2×2 mesh, with the ions' part from the harmonic modes at Γ. One soft mode can dominate that part in a cell.", "known_error": "These weren't themselves checked against measurements. In 356 oxide cells both constants were a median 2% above those of a method in VASP, whose static constant erred by about 25% against measured oxides. That one was 1.6 to 1.8 times too high for five of nine films with much La or Zr, and only 0.4 to 0.6 of the four highest measured constants, those of Nb₂O₅, SrTa₂O₆, LaLuO₃ and a bismuth borate.", "electronic_dielectric_constant": 3.51, "static_dielectric_constant": 11.2, "mean_born_charges_e": {"Al": 2.57, "Ca": 2.41, "N": -2.36, "O": -2.05}}, "run_times": ["r²SCAN+rVV10 relaxation, perturbation theory with a field and Allen–Feldman sums in our DFT code (102 atoms): 363 s on 16 vCPUs (AMD EPYC)."]}